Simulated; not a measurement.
{"formula": "CaSc4Sb5", "space_group": "Immm", "property": "optical response and colour of a metal", "method": {"name": "r²SCAN+rVV10", "program": "dft", "known_error": "In our tests on 21 metals, its reflectance near 633 nm missed the measured one by 4 percentage points in the median, but by 19 to 28 in copper, TiN and AuAl₂, and in an earlier test by 38 in VN."}, "notes": ["The spectrum is that of independent particles, without local fields or spin–orbit coupling. The free electrons' damping isn't calculated, but taken as 0.1 eV. The transitions between bands are smeared by 0.1 eV, and their lifetimes, which would smooth peaks and dips, are left out.", "A reflectance is a flat surface's at normal incidence, and the colour is that of its mirror reflection in daylight. They and ε are means over polarisations. The film is free-standing and has that mean ε, and the sunlight is AM1.5G. The sphere is far smaller than the wavelength, and a value for a range is a mean over photon energy. The dip is the lowest clear local minimum from 390 to 750 nm, and its place is only rough.", "The lowest plasmon is taken as the first energy at which ε₁ rises through zero with an ε₂ under 2, or under 5 if that zero is sharp. The strongest peak of energy loss can lie far higher. Over 8 eV ε₁ often grazes zero, so the plasmon can be many eV wide, and another zero could have counted. Its energy hasn't been tested against measurement."], "structure": {"cell": {"a": 4.176, "b": 5.958, "c": 21.157}, "sites": [["Ca", "2a", 0, 0, 0], ["Sc", "4i", 0, 0, 0.2035], ["Sc", "4i", 0, 0, 0.4015], ["Sb", "2d", 0.5, 0, 0.5], ["Sb", "4j", 0.5, 0, 0.1092], ["Sb", "4j", 0.5, 0, 0.3017]], "relaxed_in": "r²SCAN+rVV10", "starting_structure": "a calculated one from the Alexandria database"}, "values": {"unscreened_plasma_energy_of_free_electrons_eV": 2.68, "least_unscreened_plasma_energy_over_polarisations_eV": 1.94, "polarisation_of_plasmon_and_onset": "along a", "lowest_plasmon_eV": 15.23, "interband_onset_eV": null, "reflectance_percent": {"450 nm": 42, "550 nm": 40, "633 nm": 40, "650 nm": 40}, "permittivity_at_633_nm": {"ε1": 7.1, "ε2": 12}, "dip_in_reflectance": {"wavelength_nm": 700, "reflectance_percent": 39}, "interband_ε2": {"0.5 eV": 25, "0.75 eV": 14, "1 eV": 17, "1.25 eV": 17, "1.5 eV": 13, "2 eV": 12, "3 eV": 13, "5 eV": 7.6}, "colour_CIELAB": {"L*": 70, "a*": 0, "b*": -2, "C*": 2}, "sunlight_absorbed_by_an_opaque_piece_percent": 57, "daylight_through_a_10_nm_film_percent": 34, "width_of_hyperbolic_range_eV": 0.0, "absorption_of_a_small_sphere_in_water_um2_per_um3": {"400 to 700 nm": 14, "700 to 1350 nm": 6.8}, "mean_interband_ε2_from_800_to_2500_nm": 16}, "ground_state": {"method": "r²SCAN+rVV10", "program": "dft", "energy_above_hull_meV_per_atom": 41, "magnetic_order": "none"}, "notes_on_the_results": {"notes": ["The free electrons' plasma energy is 2.68 eV (3.0 along a, 2.9 along b and 1.9 along c). The plasmon is given for light polarised along a, where the crystal conducts best. That polarisation's ε₁ first rises through zero at 0.74 eV, but with an ε₂ of 13 that is too damped to count as a plasmon. The lowest zero that is sharp, or has little loss, is the plasmon at 15.23 eV.", "Up to 8 eV, the mean ε₂ of the transitions between bands has a local peak of 19 at 1.1 eV. For light polarised along a, the ε₂ of the transitions between bands is already over 1 at 0.3 eV, the lowest energy that is looked at, so no onset is given. A clear window, in which it stays under 1 just above the plasmon, is looked for only where the plasmon lies under 5 eV.", "At 633 nm, depending on the polarisation, it reflects 41% along a, 39% along b and 39% along c, a contrast of 2 points.", "The absorption of a small sphere of it in water has no strong, clear peak between 0.5 and 5 eV, but rises to 50 μm² per μm³ by 5 eV. The sphere's plasmon needs ε₁ near −3.5 and a small ε₂.", "From 3.51 eV to 4.44 eV, ε₁ is negative for one polarisation and positive for another, and that is the widest of several such stretches. But to count as hyperbolic it has to be larger in size than ε₂ in both, and no such range is 0.05 eV wide. Within that stretch it comes nearest at 4.23 eV, where ε is 0.64 + 8.2i along a, −0.57 + 7.4i along b and 0.17 + 8.6i along c."]}, "run_times": {"this_property": ["r²SCAN+rVV10 single point with independent-particle optics (10 atoms, 288 k-points, 144-point k-mesh for the optics, 163 bands, k·p interpolation between the k-points): 35 s on 16 vCPUs (AMD EPYC)."]}}